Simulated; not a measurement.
{"formula": "Cs2Sc2ZrTe6", "space_group": "C2/m", "property": "effective masses", "method": {"name": "r²SCAN+rVV10 without spin–orbit coupling or phonons, as the bare bands' conductivity masses, averaged over each edge's carriers at 300 K", "program": "The DFT code and BoltzTraP2 26.3.1", "known_error": "In our tests against HSE06 with spin–orbit coupling, r²SCAN's mean masses were 8% off for the electrons of 12 semiconductors and 13% off for the holes of nine, which were mostly too light."}, "notes": ["A carrier's mass is the harmonic mean over directions.", "The distance to the next band is the least at one k-point, among the states within 0.1 eV of the edge.", "Spin–orbit coupling on its heavy atoms can change the masses markedly.", "Coordinates of k are in the reciprocal axes of the conventional cell.", "The remaining notes are on the crystal's structure and ground state.", "Without spin–orbit coupling, a narrow gap in r²SCAN+rVV10 of a compound of Sb, Te, Hg or Tl can be too wide as well as too narrow.", "With spin–orbit coupling a gap in r²SCAN+rVV10 is usually too narrow, so it needn't be nearer the real one than the gap without."], "values": {"electron_mass_mₑ": 0.68, "electron_masses_by_direction_mₑ": {"along b": 0.46, "at 3° from a": 0.58, "at 3° from the normal to the ab plane": 2.0}, "electron_density_of_states_mass_mₑ": 1.6, "effective_density_of_conduction_states_at_300_K_per_cm3": 5.2e+19, "conduction_bottom_at": "zone-boundary point k = (0, 1, 0)", "distance_to_the_next_conduction_band_eV": 0.17, "hole_mass_mₑ": 0.36, "hole_masses_by_direction_mₑ": {"along a": 0.24, "along b": 0.26, "normal to the ab plane": 13}, "hole_density_of_states_mass_mₑ": 0.99, "effective_density_of_valence_states_at_300_K_per_cm3": 2.5e+19, "valence_top_at": "Γ", "distance_to_the_next_valence_band_eV": 0.0}, "structure": {"cell": {"a": 7.243, "b": 12.564, "c": 9.372, "beta": 105.09}, "sites": [["Cs", "4g", 0, 0.1664, 0], ["Sc", "4h", 0, 0.332, 0.5], ["Zr", "2c", 0, 0, 0.5], ["Te", "4i", 0.2735, 0, 0.3172], ["Te", "8j", 0.2297, 0.1641, 0.6839]], "relaxed_in": "r²SCAN+rVV10", "starting_structure": "a calculated one from the Alexandria database"}, "ground_state": {"method": "r²SCAN+rVV10", "program": "dft", "energy_above_hull_meV_per_atom": 0, "magnetic_order": "none"}, "run_times": {"this_property": ["r²SCAN+rVV10 single point with band energies, 6 runs (11 atoms, 75 k-points): from 12 s (bands at 46 k-points) to 23 s (bands at 320 k-points) on 16 vCPUs, summing to 1.7 min.", "BoltzTraP2, band interpolation and Boltzmann transport (11 atoms, 5 bands, 823 irreducible k-points): 35 s on 4 vCPUs (AMD EPYC).", "Together these used 30 vCPU-minutes."]}}